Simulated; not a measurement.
{"material": "amorphous SiO₂/largely crystalline HfO₂ with an oxide layer of 50% Mo and 50% Zr", "family": "dipole layers between amorphous silica and largely crystalline hafnia", "design": {"dopant": "Zr", "codopant": "Mo", "share": 50}, "added_cations_1e14_per_cm2": {"Mo": 3.63, "Zr": 3.63}, "method": "Learned potentials made this structure. NEP89 quenched the two films, and PET-MAD relaxed them, and then, with every mass set to 25 u, melted the middle of the stack at 5000 K, held it at 3200 K for 4.5 ps, cooled it to 1400 K in 9 ps and then to 100 K, and relaxed it. r²SCAN at 500 eV (PAW, Γ point, dipole correction) then relaxed it for up to 12 steps, towards 0.12 eV/Å. Atoms tagged 0 stayed where the potentials put them, and those tagged 2 moved as one body. The undoped stacks' and crystalline oxides' values were calculated beforehand in the DFT code, with the same PAW files. A threshold shift is the vacuum step of a blank, which is the same stack with a layer of HfO₂, less this stack's.", "check_against_measurements": "This method missed its check: for six elements, differences between mean shifts were 0.32 V off, where 0.25 was allowed and predicting no change gives 0.44. That supports a large change's direction, and not its size. The other quantities are unchecked. No measured shift was compared for Mo. No measured shift was compared for Zr.", "limits": "There is no silicon channel, gate metal or fixed charge, and the layer was put at the interface by hand. The potentials have no explicit long-range electrostatics. PET-MAD's energies favour large dipoles more than r²SCAN's do, so it probably exaggerates differences between layers. The slab's free faces can set its gap. The melt's height is fixed by an assumed volume for each oxide, which the added thickness mostly repeats.", "note": "This is one small glass. Its step scatters from glass to glass by 0.6 to 1.2 V, depending on the layer, so only the mean of many is a prediction. A state's shares are as the DFT code divides it among the atoms, and another division would give other shares.", "zero_of_the_shifts": "The blank only adds HfO₂ to HfO₂, which should shift nothing, yet its vacuum step lies 0.26 ± 0.05 V from that of the stack with no layer, for an unknown cause. So the zero of these shifts is unsure by about that much, and those from the blank were mostly more negative than the measured ones. This layer's mean shift is negative from the blank and positive from the stack with no layer, so the calculation doesn't show which way it moves a threshold.", "threshold_shift_of_all_cells_V": {"mean": -0.153, "standard_error": 0.071, "cells": 123, "mean_from_the_stack_with_no_layer": 0.115}, "r2SCAN": {"vacuum_step_hafnia_less_silica_eV": -1.661, "slab_gap_eV": 2.738, "highest_filled_state_shares": {"Si": 0.0, "O": 0.94, "Hf": 0.06, "Zr": 0.0, "Mo": 0.0}, "lowest_empty_state_shares": {"Si": 0.01, "O": 0.37, "Hf": 0.02, "Zr": 0.03, "Mo": 0.57}, "threshold_shift_V": 0.699, "largest_force_left_eV_per_angstrom": 0.232, "dopants": {"Mo": {"effective_coordination_number": 3.65, "oxygen_bond_angstrom": 1.764, "share_of_its_oxygens_on_Si": 0.31, "share_of_its_oxygens_on_Hf": 0.19}, "Zr": {"effective_coordination_number": 5.53, "oxygen_bond_angstrom": 2.093, "share_of_its_oxygens_on_Si": 0.17, "share_of_its_oxygens_on_Hf": 0.78}}, "Si_O_Si_bridges": 41, "oxygens_on_one_Si": 14, "O_O_bonds": 0}, "structure_from_the_learned_potentials": {"cell_angstrom": [10.5, 10.5, 30.0], "elements": "Si O Si O O Si Si O Si O O O O Si O Si O O O O Si O Si O O Si Si Si O O O O Si O O Si O O O Si O O O Si O Si O O O O O O O Si Si O O O O O O O Si Si Si O Si O O Si O O Hf Hf Hf Hf Hf O O O Hf Hf O Hf Hf O O O O O O Hf O O O O O O Hf Hf O Hf O O O O O O Hf O O O Hf O Hf O Hf Hf O O O O O Hf O Hf O O O O O Hf Hf O Hf Hf O O O O O O O O O Zr O O O O O O Zr O Mo O O Mo Mo O O Zr O Mo O O O Zr O O O O", "tags": "1111001010010000000001011110000101010010101000101011001100011111111100112221222221112211211212121111121211121212221211212212121212211221211121221111111111111111111111111111", "positions_angstrom": [[7.332, 4.83, 9.083], [2.04, 0.819, 11.48], [1.045, 0.258, 12.629], [0.532, 8.827, 10.132], [0.617, 8.298, 5.769], [5.634, 7.336, 8.45], [3.637, 0.92, 11.179], [6.863, 6.361, 8.899], [9.978, 7.831, 10.856], [8.092, 10.269, 7.845], [0.619, 5.64, 5.905], [5.04, 7.768, 9.87], [3.835, 1.949, 5.279], [0.667, 4.243, 6.735], [4.625, 6.351, 7.624], [8.202, 0.136, 6.251], [4.425, 3.103, 7.52], [7.179, 9.641, 5.439], [0.771, 4.534, 8.333], [8.822, 2.155, 8.479], [4.677, 1.736, 8.359], [0.602, 5.009, 10.925], [8.435, 2.931, 7.113], [2.859, 8.782, 9.094], [9.119, 1.203, 15.205], [10.378, 2.105, 14.771], [2.181, 2.767, 16.517], [1.352, 7.004, 6.365], [7.817, 1.752, 6.128], [5.42, 7.312, 5.277], [9.778, 3.491, 6.413], [8.842, 4.527, 9.592], [3.579, 0.453, 5.922], [3.894, 6.228, 18.579], [2.006, 3.444, 6.302], [3.741, 8.513, 10.432], [9.753, 10.49, 5.77], [1.272, 7.04, 7.998], [2.915, 7.634, 11.544], [5.799, 8.831, 5.844], [4.221, 9.914, 11.026], [2.869, 7.014, 5.816], [0.958, 1.213, 13.945], [7.788, 0.97, 8.894], [6.238, 1.427, 8.683], [0.658, 9.84, 6.267], [4.394, 1.485, 12.474], [2.009, 0.063, 5.712], [6.34, 4.229, 10.239], [0.725, 9.852, 7.876], [8.013, 0.514, 10.422], [8.6, 8.58, 11.241], [3.978, 0.544, 7.5], [3.627, 3.347, 6.124], [1.762, 7.833, 12.671], [1.724, 9.374, 13.128], [5.976, 8.555, 7.437], [4.214, 4.76, 5.526], [7.401, 4.099, 7.636], [0.201, 5.892, 16.22], [0.285, 7.348, 12.19], [3.919, 1.763, 9.812], [5.249, 5.97, 17.707], [10.305, 5.188, 9.524], [8.515, 10.155, 11.701], [6.015, 6.462, 12.174], [1.308, 8.585, 8.746], [10.464, 2.389, 11.22], [4.566, 9.791, 5.361], [4.319, 6.324, 6.021], [10.033, 10.496, 12.148], [9.81, 6.739, 9.68], [6.916, 4.408, 23.191], [9.504, 2.655, 24.29], [4.253, 9.657, 24.282], [4.689, 2.284, 14.206], [9.506, 9.655, 24.287], [8.357, 0.908, 24.715], [5.507, 6.156, 22.706], [2.785, 6.157, 22.902], [1.67, 4.408, 23.193], [6.774, 3.079, 17.059], [9.984, 3.388, 13.831], [10.412, 2.899, 20.693], [9.503, 6.154, 24.289], [5.547, 4.411, 24.666], [8.985, 9.644, 19.115], [9.326, 4.436, 21.015], [0.297, 7.91, 24.656], [0.518, 3.63, 18.881], [4.044, 4.646, 20.623], [1.67, 7.908, 23.186], [1.351, 9.592, 19.058], [8.355, 4.408, 24.717], [6.393, 6.388, 18.842], [0.296, 4.403, 24.663], [9.201, 6.014, 18.918], [6.506, 9.48, 18.883], [2.518, 4.539, 19.202], [2.555, 7.924, 19.233], [1.352, 0.931, 20.93], [6.919, 7.903, 23.187], [8.064, 4.684, 12.463], [2.782, 2.66, 22.906], [4.225, 0.759, 20.682], [1.426, 7.992, 21.027], [1.44, 4.431, 21.081], [0.258, 2.65, 22.707], [5.066, 2.806, 20.607], [8.037, 6.154, 22.896], [6.706, 7.877, 21.012], [5.504, 2.666, 22.706], [6.92, 0.908, 23.188], [2.782, 9.659, 22.894], [0.004, 9.715, 20.543], [5.546, 0.909, 24.654], [7.71, 0.825, 19.223], [5.287, 9.564, 20.56], [8.356, 7.901, 24.715], [7.796, 5.172, 16.444], [8.032, 2.66, 22.901], [3.106, 7.912, 24.713], [6.764, 0.672, 20.979], [4.253, 2.659, 24.292], [9.419, 7.849, 20.786], [1.667, 0.908, 23.188], [3.971, 9.637, 18.566], [3.106, 0.906, 24.713], [8.574, 3.005, 17.849], [0.255, 9.659, 22.702], [5.547, 7.908, 24.658], [5.394, 6.106, 20.658], [5.469, 9.898, 16.984], [3.106, 4.411, 24.723], [4.255, 6.158, 24.291], [10.462, 6.074, 20.648], [5.506, 9.654, 22.699], [6.83, 9.097, 15.774], [6.219, 2.42, 19.011], [9.359, 1.239, 20.307], [0.262, 6.153, 22.709], [2.07, 3.457, 12.61], [0.296, 0.903, 24.661], [8.029, 9.655, 22.905], [6.884, 0.868, 17.183], [2.688, 0.754, 19.255], [2.045, 7.006, 14.078], [5.042, 0.45, 15.344], [4.11, 7.881, 20.597], [3.122, 2.731, 15.214], [2.454, 4.168, 17.248], [0.142, 8.6, 15.502], [7.33, 0.433, 14.889], [6.463, 4.408, 21.089], [7.477, 6.96, 15.968], [5.338, 3.963, 13.258], [6.575, 2.438, 15.121], [1.189, 7.311, 15.725], [0.441, 3.663, 12.208], [5.551, 7.005, 16.475], [8.103, 7.11, 14.422], [8.047, 7.825, 19.307], [3.295, 2.681, 19.493], [6.41, 4.826, 12.061], [8.49, 7.732, 17.167], [2.296, 7.785, 17.018], [0.567, 2.81, 16.082], [9.776, 4.608, 17.607], [2.378, 1.419, 17.393], [7.558, 10.446, 12.983], [5.33, 4.431, 17.292], [1.36, 6.268, 19.135]]}, "structure_after_r2SCAN": {"cell_angstrom": [10.5, 10.5, 30.0], "elements": "Si O Si O O Si Si O Si O O O O Si O Si O O O O Si O Si O O Si Si Si O O O O Si O O Si O O O Si O O O Si O Si O O O O O O O Si Si O O O O O O O Si Si Si O Si O O Si O O Hf Hf Hf Hf Hf O O O Hf Hf O Hf Hf O O O O O O Hf O O O O O O Hf Hf O Hf O O O O O O Hf O O O Hf O Hf O Hf Hf O O O O O Hf O Hf O O O O O Hf Hf O Hf Hf O O O O O O O O O Zr O O O O O O Zr O Mo O O Mo Mo O O Zr O Mo O O O Zr O O O O", "tags": "1111001010010000000001011110000101010010101000101011001100011111111100112221222221112211211212121111121211121212221211212212121212211221211121221111111111111111111111111111", "positions_angstrom": [[7.387, 4.854, 9.06], [2.117, 0.946, 11.488], [1.184, 0.282, 12.623], [0.641, 8.824, 10.155], [0.617, 8.298, 5.769], [5.634, 7.336, 8.45], [3.705, 0.976, 11.166], [6.863, 6.361, 8.899], [10.083, 7.838, 10.889], [8.092, 10.269, 7.845], [0.619, 5.64, 5.905], [5.099, 7.799, 9.877], [3.835, 1.949, 5.279], [0.667, 4.243, 6.735], [4.625, 6.351, 7.624], [8.202, 0.136, 6.251], [4.425, 3.103, 7.52], [7.179, 9.641, 5.439], [0.771, 4.534, 8.333], [8.822, 2.155, 8.479], [4.677, 1.736, 8.359], [0.614, 4.945, 10.934], [8.435, 2.931, 7.113], [2.914, 8.782, 9.018], [9.524, 0.976, 15.445], [10.647, 2.005, 14.888], [2.633, 2.702, 16.434], [1.352, 7.004, 6.365], [7.817, 1.752, 6.128], [5.42, 7.312, 5.277], [9.778, 3.491, 6.413], [8.897, 4.564, 9.519], [3.579, 0.453, 5.922], [4.306, 6.221, 18.402], [2.006, 3.444, 6.302], [3.777, 8.544, 10.374], [9.753, 10.49, 5.77], [1.272, 7.04, 7.998], [2.991, 7.611, 11.454], [5.799, 8.831, 5.844], [4.218, 9.95, 10.983], [2.869, 7.014, 5.816], [1.179, 1.155, 13.982], [7.788, 0.97, 8.894], [6.238, 1.427, 8.683], [0.658, 9.84, 6.267], [4.553, 1.521, 12.418], [2.009, 0.063, 5.712], [6.52, 4.226, 10.314], [0.725, 9.852, 7.876], [8.079, 0.518, 10.417], [8.715, 8.606, 11.27], [3.978, 0.544, 7.5], [3.627, 3.347, 6.124], [1.898, 7.832, 12.626], [1.888, 9.382, 13.04], [5.976, 8.555, 7.437], [4.214, 4.76, 5.526], [7.401, 4.099, 7.636], [0.633, 5.822, 16.192], [0.398, 7.345, 12.218], [3.942, 1.818, 9.804], [5.678, 5.883, 17.612], [10.366, 5.2, 9.545], [8.655, 10.189, 11.685], [6.457, 6.393, 12.258], [1.346, 8.588, 8.729], [10.322, 2.401, 11.407], [4.566, 9.791, 5.361], [4.319, 6.324, 6.021], [10.175, 10.494, 12.149], [9.868, 6.752, 9.724], [7.454, 4.378, 23.113], [10.041, 2.625, 24.211], [4.791, 9.628, 24.204], [5.101, 2.136, 14.157], [10.043, 9.625, 24.209], [8.894, 0.879, 24.637], [6.045, 6.126, 22.628], [3.323, 6.127, 22.824], [2.207, 4.378, 23.115], [7.239, 3.027, 17.012], [9.92, 3.215, 14.087], [10.937, 2.863, 20.624], [10.04, 6.124, 24.211], [6.085, 4.381, 24.588], [9.485, 9.617, 19.023], [9.838, 4.382, 20.967], [0.835, 7.88, 24.577], [0.996, 3.622, 18.811], [4.571, 4.663, 20.472], [2.208, 7.878, 23.108], [1.84, 9.576, 18.994], [8.893, 4.378, 24.639], [6.824, 6.405, 18.706], [0.834, 4.374, 24.585], [9.666, 5.954, 18.864], [6.995, 9.446, 18.816], [3.01, 4.521, 19.087], [3.042, 7.893, 19.161], [1.87, 0.902, 20.874], [7.456, 7.873, 23.109], [8.592, 4.644, 12.36], [3.32, 2.63, 22.828], [4.747, 0.726, 20.601], [1.956, 7.976, 20.96], [1.958, 4.397, 21.003], [0.796, 2.62, 22.629], [5.551, 2.798, 20.537], [8.575, 6.124, 22.817], [7.242, 7.839, 20.934], [6.042, 2.636, 22.628], [7.458, 0.878, 23.11], [3.32, 9.629, 22.816], [0.5, 9.695, 20.465], [6.084, 0.88, 24.576], [8.229, 0.815, 19.154], [5.807, 9.527, 20.501], [8.894, 7.871, 24.637], [8.254, 5.059, 16.429], [8.57, 2.63, 22.823], [3.644, 7.882, 24.634], [7.313, 0.613, 20.915], [4.791, 2.63, 24.214], [9.942, 7.823, 20.687], [2.205, 0.878, 23.11], [4.436, 9.591, 18.522], [3.644, 0.876, 24.635], [9.033, 2.877, 17.849], [0.793, 9.629, 22.624], [6.085, 7.878, 24.58], [5.94, 6.082, 20.586], [5.865, 9.888, 16.985], [3.644, 4.381, 24.645], [4.792, 6.128, 24.213], [10.951, 6.028, 20.575], [6.043, 9.624, 22.621], [7.172, 8.985, 15.813], [6.705, 2.371, 18.987], [9.888, 1.189, 20.249], [0.8, 6.123, 22.63], [1.782, 3.596, 12.847], [0.834, 0.873, 24.583], [8.567, 9.625, 22.827], [7.254, 0.842, 17.157], [3.184, 0.732, 19.201], [2.31, 7.015, 14.001], [5.442, 0.383, 15.294], [4.643, 7.83, 20.494], [3.54, 2.67, 15.102], [2.942, 4.098, 17.155], [0.475, 8.54, 15.504], [7.737, 0.346, 14.933], [6.981, 4.382, 21.008], [7.894, 6.861, 15.93], [5.854, 3.845, 13.242], [7.001, 2.354, 15.096], [1.562, 7.28, 15.694], [0.173, 3.745, 12.351], [5.986, 6.731, 16.255], [8.501, 7.009, 14.379], [8.554, 7.807, 19.209], [3.752, 2.658, 19.476], [6.865, 4.774, 12.086], [8.937, 7.652, 17.094], [2.71, 7.794, 16.937], [1.0, 2.736, 16.094], [10.199, 4.521, 17.544], [2.925, 1.375, 17.319], [7.74, 10.504, 12.991], [5.763, 4.31, 17.349], [1.842, 6.244, 19.081]]}, "run_times": ["melt and quench of 2 cells with the learned potential PET-MAD, 64 runs (172 atoms): 2,144 to 6,633 s each on 4 vCPUs (AMD EPYC, Intel Xeon).", "r²SCAN relaxation, 127 runs (172 atoms): 118 to 975 s each on 16 vCPUs (AMD EPYC, Intel Xeon).", "HSE06 single point, 4 runs (172 atoms): 532 to 841 s each on 16 vCPUs (AMD EPYC)."]}